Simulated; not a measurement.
{"material": "amorphous As₂₉S₇₁", "nominal_atomic_percent": {"As": 29.0, "S": 71.0}, "how_its_cells_were_made": "A learned potential (a NEP) cooled 6 melts of about 100 atoms (starting temperature 1200 K) at 0.7 K/ps, under 0.3 GPa, and another, PET-MAD, annealed them. VASP, in r²SCAN+rVV10 without spin, then relaxed each glass's atoms and volume at 0 K. The melts were cooled under a load, which was chosen to bring six trial glasses near their measured densities. So fast a quench leaves more disorder than a real glass has, and the composition may really crystallise or unmix.", "cell": "Number 1 of 6. One cell's values scatter about the glass's.", "atoms_in_the_cell": {"As": 28, "S": 69}, "structure": {"method": "A learned potential's quench, last relaxed in r²SCAN+rVV10 by our DFT code.", "cubic_cell_side_angstrom": 13.803, "positions_angstrom": {"As": [[9.06, 6.79, 13.15], [13.51, 2.72, 3.57], [1.79, 2.98, 8.06], [13.3, 8.24, 11.71], [11.39, 1.15, 8.97], [10.48, 12.97, 6.25], [9.27, 7.4, 8.24], [4.56, 8.81, 6.16], [6.4, 7.07, 2.35], [9.9, 0.86, 1.11], [3.91, 2.99, 3.09], [1.32, 5.97, 10.17], [1.78, 10.41, 6.41], [2.1, 0.39, 1.53], [4.49, 12.12, 9.28], [12.72, 3.45, 6.93], [11.14, 2.12, 11.96], [5.0, 5.34, 5.34], [7.94, 3.45, 5.82], [11.91, 11.89, 0.38], [4.04, 4.19, 13.35], [10.73, 5.97, 1.92], [10.89, 10.03, 10.53], [3.26, 12.6, 12.55], [0.36, 7.15, 2.51], [3.21, 7.41, 0.7], [6.04, 7.69, 9.71], [2.42, 1.84, 11.18]], "S": [[7.68, 8.04, 6.78], [5.53, 13.58, 7.87], [8.96, 5.45, 5.36], [1.4, 13.76, 11.94], [0.71, 11.95, 3.7], [7.86, 6.36, 9.77], [3.24, 9.45, 7.89], [12.04, 0.36, 0.5], [0.65, 2.63, 10.02], [0.68, 4.9, 7.51], [10.07, 5.57, 7.08], [7.42, 5.28, 13.66], [3.15, 9.85, 4.7], [12.34, 4.16, 4.81], [9.94, 9.82, 12.65], [11.59, 10.19, 7.26], [4.29, 9.42, 0.15], [0.47, 1.82, 6.62], [11.72, 0.16, 10.96], [1.07, 8.19, 10.07], [6.04, 4.0, 6.87], [4.15, 5.64, 11.56], [0.55, 7.7, 4.77], [12.54, 7.37, 5.62], [7.98, 12.84, 4.12], [3.21, 3.99, 4.99], [7.27, 11.66, 5.66], [2.27, 12.77, 8.77], [9.21, 7.66, 1.47], [10.9, 5.5, 13.5], [4.09, 0.04, 0.51], [12.31, 0.79, 3.98], [12.95, 10.62, 11.05], [1.52, 8.74, 1.49], [4.14, 6.8, 2.7], [4.46, 4.31, 9.99], [2.11, 12.0, 2.19], [12.1, 7.79, 1.99], [13.55, 5.64, 11.55], [12.27, 3.38, 1.67], [12.51, 11.98, 6.81], [3.83, 6.68, 6.72], [4.27, 9.42, 11.89], [5.4, 12.36, 6.18], [2.93, 1.02, 3.56], [6.09, 9.26, 2.87], [6.91, 9.25, 8.24], [2.37, 12.64, 6.74], [11.02, 1.28, 5.53], [1.1, 5.29, 1.89], [10.37, 2.84, 2.18], [10.3, 2.89, 9.97], [5.37, 2.54, 12.41], [4.87, 13.38, 11.14], [9.85, 11.77, 13.25], [11.4, 7.79, 10.55], [5.85, 1.87, 3.66], [9.61, 13.73, 8.17], [11.27, 9.02, 5.58], [7.59, 10.43, 1.91], [6.14, 3.44, 10.73], [2.09, 3.13, 13.06], [9.13, 1.6, 12.92], [6.21, 6.94, 0.04], [6.25, 9.36, 11.28], [13.06, 10.59, 3.17], [11.31, 11.48, 2.57], [6.91, 12.27, 2.42], [7.35, 3.26, 3.6]]}}, "density": {"method": "The volume that VASP's r²SCAN+rVV10 gave after the learned potential's quench.", "known_error": "It was about 4% under the measured density in 32 chalcogenide glasses and films.", "g_per_cm3": 2.72}, "thermal_conductivity": {"method": "Calculated by the harmonic theory of Allen and Feldman, in r²SCAN+rVV10 without spin, by our plane-wave PAW DFT code. That relaxed the cell's atoms again at its volume, to 0.003 eV/Å, and found its force constants by perturbation theory, at 300 eV and Γ. They were interpolated to 4×4×4 wavevectors, with the long-ranged forces of the Born charges. A mode's diffusivity sums its couplings to the others by the heat flux, and we gave that sum's delta function a Gaussian's standard deviation of 0.61 meV, which is four spacings of the lower half of the modes. The modes have Bose–Einstein statistics, and the structure is frozen at every temperature. Anharmonicity, the long free paths of sound waves, any electrons' heat and a film's interfaces are left out.", "known_error": "It usually reads low, and it failed its check on changes. For about 35 chalcogenide glasses and films at room temperature, it gave a median of about 0.75 of the measured value, and 0.6 to 1.15 for eight in ten. Most bulk selenides read about 0.7, as did Ge₂Sb₂Te₅, the best-measured film, while one laboratory's films and two Te-rich glasses mostly read high. It followed the changes among bulk Ge–Ga–Se glasses, but among like tellurides it did worse than assuming none. Other temperatures are unchecked, and many such glasses soften or crystallise below 600 K.", "at_300_k_w_per_m_k": 0.167, "along_x_y_and_z_at_300_k_w_per_m_k": [0.15, 0.164, 0.189], "by_temperature_w_per_m_k": {"100 K": 0.14, "150 K": 0.154, "200 K": 0.161, "250 K": 0.165, "300 K": 0.167, "400 K": 0.17, "500 K": 0.171, "600 K": 0.172}}, "dielectric_response": {"method": "Perturbation theory in r²SCAN+rVV10 by our DFT code, on one shifted k-point, with the ions' part from the harmonic modes at Γ. One soft mode can dominate that part in a cell.", "known_error": "These weren't checked against measurements, and defect levels in a quenched cell's gap can inflate them. In 99 chalcogenide cells the electronic constant was a median 6% above that of a method in VASP, and the static one 9%.", "electronic_dielectric_constant": 5.56, "static_dielectric_constant": 8.08, "mean_born_charges_e": {"As": 1.91, "S": -0.77}}, "run_times": ["r²SCAN+rVV10 relaxation, perturbation theory with a field and Allen–Feldman sums in our DFT code (97 atoms): 511 s on 16 vCPUs (AMD EPYC)."]}